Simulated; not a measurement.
{"formula": "Ba2YbTaO6", "space_group": "Fm-3m", "property": "the electronic and static permittivities, Born charges and optical vibrations at Γ", "method": {"name": "the dielectric response, starting from the crystal as relaxed in r²SCAN+D3", "program": "our DFT code", "run_in": "PBEsol+U", "as_run": ["Perturbation theory here doesn't take r²SCAN+D3 with spin, so the crystal was relaxed again in PBEsol+U, with a U of 5.4 eV on Yb. Its cell is then 0.7% smaller, and its gap on the k-mesh is 2.05 eV."], "in_general": "Perturbation theory gives the electronic permittivity and Born charges, without dispersion corrections. Where it can't take the ground state's functional, the crystal is relaxed in another. Harmonic vibrations give the ions' part. Against measurements, r²SCAN's electronic permittivity was typically 5% off (HSE06's 2%), at worst 31% high or 66% low, and the top frequency 3%. Across 120 crystals, r²SCAN's static permittivity was typically 4% off below 20, and 21% above. Our DFT code gives the electrons' response and force constants. A repeat uses VASP. Our own scripts take slopes where VASP gives only forces or Berry phases, impose symmetry and sum rules, find the modes, and apply Gonze and Lee's formulas.", "caveats": ["In our tests on other crystals, without a U, PBEsol's electronic permittivity was typically 10% above measurement, and more at narrow gaps."]}, "notes": ["Our DFT code calculated the response to a field and the vibrations at Γ by perturbation theory in PBEsol+U, for the relaxed crystal, in its magnetic order and averaged over that order's domains."], "caution": "Some of these results are doubtful; see the notes after them.", "values": {"electronic_permittivity": 4.8, "static_permittivity": null, "refractive_index": 2.19, "birefringence": 0, "lowest_optical_vibration_at_Γ_in_cm⁻¹": -79, "highest_vibration_at_Γ_without_the_longitudinal_shift_in_cm⁻¹": 822, "highest_vibration_at_Γ_with_the_longitudinal_shift_in_cm⁻¹": 822}, "structure": {"cell": {"a": 8.376}, "sites": [["Ba", "8c", 0.25, 0.25, 0.25], ["Yb", "4a", 0, 0, 0], ["Ta", "4b", 0.5, 0.5, 0.5], ["O", "24e", 0.2624, 0, 0]], "relaxed_in": "r²SCAN+D3", "starting_structure": "a measured one from the Crystallography Open Database"}, "notes_on_the_results": {"notes": ["Perturbation theory here doesn't take r²SCAN+D3 with spin, so the crystal was relaxed again in PBEsol+U, with a U of 5.4 eV on Yb. Its cell is then 0.7% smaller, and its gap on the k-mesh is 2.05 eV. In our tests on other crystals, without a U, PBEsol's electronic permittivity was typically 10% above measurement, and more at narrow gaps.", "Electronic permittivity ε∞, with the ions held: 4.80. Well below the gap and above the vibrations, the mean gives a refractive index of 2.190.", "Born charges in e, as means over directions: Ba +2.79, Yb +4.66, Ta +6.76, O −2.83 (principal values −4.57, −1.96 and −1.96).", "The static permittivity is too unsure to count as a result. A vibration at Γ is imaginary, at 79i cm⁻¹, so in PBEsol+U the crystal would distort, unless zero-point motion or heat holds it. The ions' response holds only at a minimum. Moving the atoms along the vibration at 79i cm⁻¹ would lower the space group to I4/m, R-3 or C2/m, or further, depending on how its components are combined. As calculated, the static permittivity would be 50.3.", "Optical vibrations at Γ, without the longitudinal shift, in cm⁻¹: 79i (×3), 87* (×3), 93 (×3), 169* (×3), 179 (×3), 236* (×3), 368 (×3), 542* (×3), 584 (×2), 822. Those marked * are infrared-active. The lowest one's kinetic energy is 100% O, and the highest one's 100% O. With the field that a long polar wave brings, the polar vibrations reach 693 cm⁻¹ at most, so the highest frequency is still the 822 of one that isn't polar."], "on_the_method": {"caveats": ["The static permittivity is too unsure to count as a result. A vibration at Γ is imaginary, at 79i cm⁻¹, so in PBEsol+U the crystal would distort, unless zero-point motion or heat holds it."]}}, "run_times": {"this_calculation": ["Our DFT code, PBEsol+U single point, 4 runs (10 atoms, spin-polarised): from 8 s (50 k-points, light settings) to 17 s (4×4×4 k-mesh) on 4 vCPUs, summing to 46 s.", "Our DFT code, PBEsol+U search for the lowest filling of the orbitals, 2 runs (10 atoms, 16 k-points, spin-polarised, light settings): 5 to 24 s each on 4 vCPUs (Intel Xeon).", "Our DFT code, PBEsol+U relaxation (10 atoms, 4×4×4 k-mesh, spin-polarised, 8 steps): 56 s on 4 vCPUs (Intel Xeon).", "Our DFT code, PBEsol+U relaxation (10 atoms, 7×7×7 k-mesh, spin-polarised, 2 steps): 37 s on 16 vCPUs (Intel Xeon).", "Our DFT code, PBEsol+U single point with band energies, 2 runs (10 atoms, 7×7×7 k-mesh, spin-polarised): 54 s (bands at 24 k-points) and 55 s (bands at 61 k-points) on 4 vCPUs (Intel Xeon).", "Our DFT code, PBEsol+U DFPT Γ-point phonons, permittivity and Born charges with their ground state (10 atoms, 5×5×5 k-mesh, 6×6×6 k-mesh for the field's response in a reduced basis, spin-polarised): 2.7 min on 16 vCPUs (AMD EPYC).", "Together these used 70 vCPU-minutes."]}}